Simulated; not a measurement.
{"formula": "C2H6Br2SSe", "space_group": "P2_1/c", "property": "effective masses", "method": {"name": "r²SCAN+rVV10 without spin–orbit coupling or phonons, as the bare bands' conductivity masses, averaged over each edge's carriers at 300 K", "program": "The DFT code and BoltzTraP2 26.3.1"}, "notes": ["A carrier's mass is the harmonic mean over directions.", "The distance to the next band is the least at one k-point, among the states within 0.1 eV of the edge.", "The remaining notes are on the crystal's structure and ground state.", "In a crystal of molecules, the gap in r²SCAN+rVV10 was typically 35 to 45% narrower than by G₀W₀ in our tests."], "caution": "Some of these results are doubtful; see the notes after them.", "values": {"electron_mass_mₑ": 2.1, "electron_masses_by_direction_mₑ": {"at 7° from c": 0.96, "along b": 4.2, "at 7° from the normal to the bc plane": 8.8}, "electron_density_of_states_mass_mₑ": 3.3, "effective_density_of_conduction_states_at_300_K_per_cm3": 1.5e+20, "conduction_bottom_at": "Γ", "distance_to_the_next_conduction_band_eV": 0.0, "hole_mass_mₑ": 7.2, "hole_masses_by_direction_mₑ": {"along b": 5.0, "along a": 7.4, "normal to the ab plane": 12}, "hole_density_of_states_mass_mₑ": 10, "effective_density_of_valence_states_at_300_K_per_cm3": 8e+20, "valence_top_at": "Γ", "distance_to_the_next_valence_band_eV": 0.0}, "structure": {"cell": {"a": 6.515, "b": 6.935, "c": 16.026, "beta": 101.05}, "sites": [["C", "4e", 0.1328, 0.0681, 0.1635], ["C", "4e", 0.1811, 0.7051, 0.9276], ["H", "4e", 0.0587, 0.5988, 0.93], ["H", "4e", 0.1056, 0.5365, 0.6119], ["H", "4e", 0.1915, 0.6893, 0.4786], ["H", "4e", 0.197, 0.5001, 0.7239], ["H", "4e", 0.2359, 0.1841, 0.1508], ["H", "4e", 0.3302, 0.6338, 0.9286], ["Se", "4e", 0.3327, 0.0726, 0.826], ["S", "4e", 0.1088, 0.6796, 0.3263], ["Br", "4e", 0.2756, 0.1996, 0.9649], ["Br", "4e", 0.3789, 0.5616, 0.1716]], "relaxed_in": "r²SCAN+rVV10", "starting_structure": "a measured one from the Crystallography Open Database"}, "ground_state": {"method": "r²SCAN+rVV10", "program": "dft", "energy_above_hull_meV_per_atom": 8, "magnetic_order": "none"}, "notes_on_the_results": {"on_the_method": {"known_error": "We have no test on crystals of molecules or on bands as narrow as its holes', whose masses depend strongly on the functional, and whose real carriers often hop as small polarons."}}, "run_times": {"this_property": ["r²SCAN+rVV10 single point with band energies, 6 runs (48 atoms, 18 k-points): from 24 s (bands at 28 k-points) to 1.8 min (bands at 320 k-points) on 16 vCPUs, summing to 6.8 min.", "BoltzTraP2, band interpolation and Boltzmann transport (48 atoms, 9 bands, 530 irreducible k-points): 12 s on 4 vCPUs (AMD EPYC).", "Together these used 1.8 vCPU-hours."]}}